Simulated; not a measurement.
{"formula": "EuMn2P2", "space_group": "P-3m1", "property": "magnetic ground state among collinear orders", "method": {"name": "r²SCAN", "program": "dft", "known_error": "On metals of V to Ni other than oxides and halides in our tests, it told rightly whether a magnet has a net moment or is an antiferromagnet in 82 of 96, made strong magnets' net moments 14% too large on average, and gave moments to 13 of 22 that have no magnetic order. Its competing phases and elements may have used any of our builds. Put on one zero, their energies agreed within 0.13 meV per atom in nine of ten, but about one magnetic run in fifty ended in another state."}, "notes": ["The moments are spins alone, and a site's is that within a sphere whose radius is about 0.4 of its atom's shortest bond.", "r²SCAN can make the volume of a compound of divalent Eu 5% too small.", "Plain r²SCAN's moments in the antiferromagnetic metals that we tested were about right where the measured ones are large, but 1 to 2 μB too high where those are about 2 μB or less. Plain r²SCAN also gives moments, small or large, to many metals that have no magnetic order.", "r²SCAN's large moments on Mn made several metals' volumes over 5% too large in our tests."], "caution": "Some of these results are doubtful; see the notes after them.", "structure": {"cell": {"a": 4.091, "c": 6.865}, "sites": [["Eu", "1a", 0, 0, 0], ["Mn", "2d", "1/3", "2/3", 0.3815], ["P", "2d", "1/3", "2/3", 0.7313]], "relaxed_in": "r²SCAN", "starting_structure": "a measured one from the Crystallography Open Database"}, "values": {"magnetic_order": "antiferromagnetic", "kind_of_order_is_decided_in_this_method": false, "net_moment_μB_per_formula_unit": 0.0, "site_moments_μB": {"Eu": [6.69, -6.69], "Mn": [3.81, -3.81]}, "list_of_orders": [{"order": "the ground state's order (spins opposed in all of the Mn–Mn pairs at 2.87 Å, none at 5.75 Å and all of the Eu–Mn pairs at 3.53 Å)", "energy_meV_per_magnetic_atom": -266}, {"order": "spins opposed in all of the Mn–Mn pairs at 2.87 Å, all at 5.75 Å and half of the Eu–Mn pairs at 3.53 Å", "energy_meV_per_magnetic_atom": -262}, {"order": "spins opposed in all of the Mn–Mn pairs at 2.87 Å, none at 5.75 Å and none of the Eu–Mn pairs at 3.53 Å", "energy_meV_per_magnetic_atom": -240}, {"order": "parallel spins", "energy_meV_per_magnetic_atom": 0}, {"order": "Eu opposed to Mn (spins opposed in none of the Mn–Mn pairs at 2.87 Å, none at 5.75 Å and all of the Eu–Mn pairs at 3.53 Å)", "energy_meV_per_magnetic_atom": 16.8}]}, "measured": ["The measured magnetic order of its Eu atoms is antiferromagnetic, with no long-range order of Mn, down to 2 K, by magnetometry, on a single crystal (Berry et al., arXiv:2209.01707, 2022).", "A real order can be non-collinear, or repeat over a longer distance than any of the few arrangements that are calculated."], "ground_state": {"method": "r²SCAN", "program": "dft", "energy_above_hull_meV_per_atom": 0}, "notes_on_the_results": {"notes": ["By their coarse meshes of k-points, the list's energies can be several meV off.", "An atom of Mn has a shortest bond of 2.40 Å, against 2.53 in the starting structure.", "The magnetic order is undecided, since the lowest states are too close to rank with confidence. One of them has a net moment of 7.0 μB per formula unit, and the values are for another. Mn spins are opposed in all of the Mn–Mn pairs at 2.87 Å and in none at 4.09 Å. Eu spins are parallel out to 4.09 Å, and opposed in all of the Eu–Eu pairs at 6.87 Å and in none at 7.09 Å. The spins form alternating (001) layers, 1.6 to 2.6 Å apart.", "This is the lowest state found from 17 collinear starts. The list's distances and energies, per Eu or Mn atom, are from rougher runs with fewer k-points, on one structure close to the final one. With the two compared states relaxed and with the full k-points, this state lies 236 meV per Eu or Mn atom below parallel spins. The list leaves out further states, from −222 up.", "r²SCAN puts europium's filled 4f states too high, which often closes a gap. In that functional the crystal's electrons nearly fill whole bands, so the real one may well be a semiconductor."]}}